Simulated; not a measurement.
{"guest": "B", "face": "Cu(111)", "about": "B in place of Cu, from the face inwards. That bears on whether it gathers at the face of a growing film of Cu, or is buried in it.", "method": "Plane-wave PAW DFT in VASP 6.6.1, with its usual datasets at 450 eV. rev-vdW-DF2 made the structures, from the proposals of the learned potential PET-MAD. RPBE, BEEF-vdW and r²SCAN+rVV10 are single points on those, with all lengths scaled to each one's own lattice. The face is an ideal one, in a small cell with no other defect, and energies are electronic unless they say otherwise. The slab is Cu54, 10.4 Å thick with its lowest 18 atoms held, in a cell of 0.51 nm² by 23.9 Å. Its k-mesh is 3×3 for structures and 7×7 for energies, which are extrapolated from a Gaussian smearing of 0.2 eV, and have a dipole correction. The slab's runs have no spin, and each state was tested for a magnet from one start in rev-vdW-DF2. Against rev-vdW-DF2's, lengths are +2.0% in RPBE, +1.6% in BEEF-vdW, -1.0% in r²SCAN+rVV10. The guest is counted from BH3 less 3/2 H2, in the gas, and the atom that it replaces from solid Cu.", "search": "One Cu atom was replaced in each of 3 of its planes. At each site, PET-MAD relaxed 32 starts up to 1.5 Å off the site, and DFT the lowest one or two that stayed within 2.4 Å of it and left the other atoms on theirs. Any structure in which whole planes of the film had slid was set aside, even if lower, since these values are for the unfaulted film. The guest may be lower between the atoms, on top of the face, or where a neighbour has filled the site, none of which is sought here, and nor is any barrier.", "known_errors": ["Our check against measurements, mostly quoted ones, had only lone atoms in pure metals, with no halogen and only two on a lattice site. It added the interstitials' zero-point energies. For the deepest H's energy against the enthalpy of solution in the bulk, in 14 cases (H), rev-vdW-DF2 was off by a mean 0.11 eV (24% of their mean size), and by 21% in the changes between them, which met our mark. The first figure is 42% in RPBE, 52% in BEEF-vdW and 23% in r²SCAN+rVV10. For the face's state against the deepest, beside the enthalpy of segregation, in 15 cases (C, S, Si and H), rev-vdW-DF2 was off by a mean 0.29 eV (23% of their mean size), and by 56% in the changes between them, which missed our mark. The first figure is 25% in RPBE, 25% in BEEF-vdW and 30% in r²SCAN+rVV10. Those on a lattice site were off by 0.70 eV (50%) and 0.75 eV (79%), against measurements that we had marked beforehand as weak.", "In random samples, the differences between a case's states and tops moved by a mean 0.01 eV (1% of their mean size) and at most 0.10 eV, in 174 cases, with two more k-points each way in rev-vdW-DF2. Lone atoms' formation energies then moved by a mean 0.01 eV (1% of their mean size) and at most 0.14 eV, in 171 cases. The Bader charges' grid wasn't tested.", "Our DFT code, a second code with its own datasets, differed on the energies between states and tops by a mean 0.02 eV (1% of their mean size) and at most 0.14 eV, in 122 cases, and in r²SCAN+rVV10 by a mean 0.02 eV (1% of their mean size) and at most 0.15 eV, in 122 cases. It didn't repeat the formation energies.", "On lattice sites, a larger slab moved those differences in rev-vdW-DF2 by a mean 0.11 eV (13% of their mean size) and at most 0.53 eV, in 18 cases, and the formation energies by a mean 0.09 eV (5% of their mean size) and at most 0.59 eV, in 20 cases.", "Between the atoms, a larger slab moved those differences in rev-vdW-DF2 by a mean 0.08 eV (4% of their mean size) and at most 0.37 eV, in 9 cases, and the formation energies by a mean 0.05 eV (4% of their mean size) and at most 0.20 eV, in 9 cases.", "With three times the starts, on the same potential, 1 of 119 states and 1 of 15 tops were new or over 0.05 eV lower."], "sites": [{"site_under_the_outermost_atoms_Å": 0.0, "the_guest_lies": "in the site", "formation_energy_eV": {"rev-vdW-DF2": 0.44, "RPBE": 0.74, "BEEF-vdW": 0.76, "r²SCAN+rVV10": 0.42, "range": "0.34 eV, 58% of their mean size", "signs": "agree"}, "energy_over_that_at_4.1_Å_eV": {"rev-vdW-DF2": -0.28, "RPBE": -0.32, "BEEF-vdW": -0.28, "r²SCAN+rVV10": -0.34, "range": "0.06 eV, 20% of their mean size", "signs": "agree"}, "in_rev-vdW-DF2": {"move_off_the_site_Å": 0.6, "height_over_the_clean_face's_outermost_atoms_Å": -0.43, "nearest_neighbours_Å": {"Cu": [2.13, 2.14, 2.16, 2.18, 2.3, 2.32]}, "bader_charge_e": -0.25, "largest_move_of_a_film_atom_Å": 0.25, "it_and_its_neighbours_Å": "B 0.00 0.00 -0.43; Cu -0.29 -1.21 -2.15; Cu 0.95 -1.87 0.00; Cu 0.95 1.02 -2.08; Cu 2.11 0.31 0.01; Cu -1.51 -1.68 -0.04; Cu -1.51 0.96 -1.91"}}, {"site_under_the_outermost_atoms_Å": 2.1, "the_guest_lies": "in the site", "formation_energy_eV": {"rev-vdW-DF2": 0.7, "RPBE": 0.99, "BEEF-vdW": 0.97, "r²SCAN+rVV10": 0.77, "range": "0.29 eV, 34% of their mean size", "signs": "agree"}, "energy_over_that_at_4.1_Å_eV": {"rev-vdW-DF2": -0.03, "RPBE": -0.07, "BEEF-vdW": -0.06, "r²SCAN+rVV10": 0.01, "range": "0.08 eV, of values near zero", "signs": "too near zero to tell"}, "in_rev-vdW-DF2": {"move_off_the_site_Å": 0.55, "height_over_the_clean_face's_outermost_atoms_Å": -2.47, "nearest_neighbours_Å": {"Cu": [2.17, 2.17, 2.21, 2.23, 2.23, 2.32, 2.44, 2.44]}, "bader_charge_e": -0.23, "largest_move_of_a_film_atom_Å": 0.54, "it_and_its_neighbours_Å": "B 0.00 0.00 -2.47; Cu -0.96 0.92 -4.18; Cu 0.31 -1.29 -4.18; Cu -0.63 -0.37 -0.39; Cu -2.20 0.20 -2.15; Cu -0.93 -2.01 -2.15; Cu 1.51 0.87 -4.00; Cu -0.81 2.27 -2.07; Cu 1.57 -1.83 -2.07"}}, {"site_under_the_outermost_atoms_Å": 4.1, "the_guest_lies": "in the site", "formation_energy_eV": {"rev-vdW-DF2": 0.72, "RPBE": 1.06, "BEEF-vdW": 1.03, "r²SCAN+rVV10": 0.76, "range": "0.34 eV, 38% of their mean size", "signs": "agree"}, "in_rev-vdW-DF2": {"move_off_the_site_Å": 0.31, "height_over_the_clean_face's_outermost_atoms_Å": -4.06, "nearest_neighbours_Å": {"Cu": [2.28, 2.29, 2.31, 2.32, 2.4, 2.48, 2.49, 2.52, 2.69, 2.7, 2.78]}, "bader_charge_e": -0.27, "largest_move_of_a_film_atom_Å": 0.18, "it_and_its_neighbours_Å": "B 0.00 0.00 -4.06; Cu -1.24 -1.91 -4.18; Cu 1.27 -1.91 -4.18; Cu -1.24 -0.47 -2.17; Cu 1.26 -0.47 -2.17; Cu 0.02 -1.13 -6.18; Cu -2.46 0.28 -4.19; Cu 0.01 1.68 -2.22; Cu 2.50 0.28 -4.19; Cu -1.23 1.02 -6.21; Cu 1.27 1.02 -6.22; Cu -1.25 2.48 -4.20"}}], "run_times": ["rev-vdW-DF2 single points on a crystal at several volumes in VASP (1 atoms): 406 s on 16 vCPUs (AMD EPYC).", "RPBE single points on a crystal at several volumes in VASP (1 atoms): 24 s on 16 vCPUs (AMD EPYC).", "BEEF-vdW single points on a crystal at several volumes in VASP (1 atoms): 333 s on 16 vCPUs (AMD EPYC).", "r²SCAN+rVV10 single points on a crystal at several volumes in VASP (1 atoms): 81 s on 16 vCPUs (AMD EPYC).", "a search with the learned potential PET-MAD, 4 runs (54 atoms): 42 to 63 s each on 16 vCPUs (AMD EPYC, Intel Xeon).", "rev-vdW-DF2 relaxation of a slab in VASP, with the learned potential PET-MAD choosing the steps, 7 runs (54 atoms): 520 to 812 s each on 16 vCPUs (AMD EPYC, Intel Xeon).", "rev-vdW-DF2 single point on a slab in VASP, with Bader's charges by critic2, 5 runs (54 atoms): 702 to 1,464 s each on 16 vCPUs (AMD EPYC).", "RPBE, BEEF-vdW and r²SCAN+rVV10 single points on a slab in VASP, 4 runs (54 atoms): 3,528 to 6,125 s each on 16 vCPUs (AMD EPYC, Intel Xeon).", "rev-vdW-DF2 test for spin in VASP, 4 runs (54 atoms): 875 to 1,359 s each on 16 vCPUs (AMD EPYC).", "rev-vdW-DF2 relaxation of a molecule, and its single points in four functionals, in VASP, 2 runs (2 to 4 atoms): 132 to 462 s each on 16 vCPUs (AMD EPYC)."]}